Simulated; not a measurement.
{"formula": "Ba4Cu3TiO9", "space_group": "Pm-3n", "property": "refractive index and optical absorption", "method": {"name": "r²SCAN by independent particles, moved to HSE06's gap, without excitons, local fields, phonons or spin–orbit coupling", "program": "dft", "known_error": "We have no test on magnets, and in our tests on 54 other crystals with direct gaps over 1.2 eV, it missed the refractive index measured below the gap by 3% on average."}, "notes": ["The onsets share the error of HSE06's gap. In our tests on nine magnetic oxides of copper, HSE06's gap was always wider than the measured one, by 1.4 eV on average.", "The remaining notes are on the crystal's structure and ground state.", "r²SCAN can choose the wrong magnetic order, or give one to a crystal that really has none."], "caution": "Some of these results are doubtful; see the notes after them.", "structure": {"cell": {"a": 7.876}, "sites": [["Ba", "8e", 0.25, 0.25, 0.25], ["Cu", "6b", 0, 0.5, 0.5], ["Ti", "2a", 0, 0, 0], ["O", "6c", 0.25, 0, 0.5], ["O", "12f", 0.2538, 0, 0]], "relaxed_in": "r²SCAN", "starting_structure": "a calculated one from the Materials Project"}, "values": {"refractive_index_at_long_wavelengths": 2.29, "electronic_permittivity": 5.23, "refractive_index_at_589_nm": 2.46, "abbe_number": 7.4, "onset_of_direct_absorption_at_1_per_μm_eV": 2.94, "onset_above_band_gap_eV": 0.27, "onset_of_direct_absorption_at_10_per_μm_eV": 2.98, "direct_absorption_at_589_nm_per_μm": 0, "efficiency_of_an_ideal_solar_cell_0.5_μm_thick_by_direct_absorption_percent": 4.8}, "ground_state": {"method": "r²SCAN", "program": "dft", "energy_above_hull_meV_per_atom": 23, "magnetic_order": "antiferromagnetic"}, "notes_on_the_results": {"notes": ["Every transition is moved up by 2.17 eV, which makes the least direct gap 2.94 eV, as in HSE06. The band gap in HSE06 is 2.67 eV, and without phonons nothing is absorbed between the two.", "The transition across r²SCAN's least direct gap, at M, is weak: its Kane energy 2|p|²/m is 0.85 eV, as a mean over polarisations. The first transition at that point whose mean Kane energy is 1 eV or more lies 1.10 eV higher. But absorption is strong just above that gap, so the transition across the least direct gap doesn't describe the edge.", "Up to 10 eV, the mean ε₂, smoothed by 0.1 eV, has peaks of 6.0 at 3.5 eV, 5.6 at 6.0 eV and 3.6 at 9.7 eV.", "Sunlight (AM1.5G) offers 4.3 mA/cm² above the band gap of 2.67 eV, of which a film 500 nm thick on a mirror, with no reflection at its front, absorbs 2.2 by direct transitions. With only the radiative loss of a perfect absorber with that gap, a film's efficiency would be 4.8%. That is as uncertain as the absorption near the edge.", "The shift exceeds the gap that it corrects, so the strength of the absorption near the edge is uncertain. Where that absorption is strong, the index is uncertain too, even at long wavelengths. In a magnet one shift for all transitions is crude, and those within an ion's own shell, which colour many such crystals, are missing.", "The remaining notes are on the crystal's structure and ground state.", "Without a U, the gap in r²SCAN of a compound with moments on an open d shell can be several times too narrow."]}, "run_times": {"this_property": ["HSE06 single point with band energies (34 atoms, 3×3×3 k-mesh, bands at 3 k-points, spin-polarised): 53 s on 32 vCPUs (AMD EPYC).", "r²SCAN single point with independent-particle optics (34 atoms, 5×5×5 k-mesh, 317 bands, k·p interpolation between the k-points, spin-polarised): 92 s on 16 vCPUs (AMD EPYC).", "r²SCAN single point with independent-particle optics (34 atoms, 5×5×5 k-mesh, 1 k-point for the optics, 94 empty bands, spin-polarised): 71 s on 16 vCPUs (AMD EPYC).", "Together these used 72 vCPU-minutes."]}}